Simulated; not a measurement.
{"formula": "ScSi", "space_group": "Cmcm", "property": "relaxed structure and ground state", "method": {"name": "LDA", "program": "dft", "in_general": "The crystal is relaxed with density functional theory in a plane-wave PAW code, using LDA, the local density approximation, with spin. DFT starts from a learned potential's guess (PET-MAD or PET-OMat) where that lies near the starting structure, and from the starting structure too where the guess goes far. A few collinear magnetic orders are tried wherever a moment survives, and the relaxation keeps the starting symmetry unless such an order lowers it. All this is at 0 K, for perfectly ordered crystals, without zero-point energy, spin–orbit coupling, a Hubbard U or long-range dispersion forces.", "caveats": ["Its PAW files were made for PBE, and in tests two programs' LDA formation energies typically differed by 0.01 eV per atom, and by 0.02 in oxides."]}, "values": {"volume_Å3_per_atom": 17.17, "density_g_per_cm3": 3.53, "formation_energy_eV_per_atom": -0.927, "band_gap_eV": 0.0, "magnetic_order": "none"}, "structure": {"cell": {"a": 3.909, "b": 9.732, "c": 3.61}, "sites": [["Sc", "4c", 0, 0.1388, 0.25], ["Si", "4c", 0, 0.4183, 0.25]], "relaxed_in": "LDA", "starting_structure": "a calculated one from the Materials Project", "before_relaxation": {"space_group": "Cmcm", "cell": {"a": 3.994, "b": 9.907, "c": 3.667}, "sites": [["Sc", "4c", 0, 0.1392, 0.25], ["Si", "4c", 0, 0.4194, 0.25]]}}, "notes_on_the_results": {"notes": ["Relaxed ScSi: space group Cmcm, 4 atoms in the primitive cell, 17.17 Å³ per atom, 3.53 g/cm³", "Neighbours: Sc has 7 Si (5 at 2.72 and 2 at 2.90 Å) and 8 Sc (2 at 3.25, 4 at 3.43 and 2 at 3.61 Å). Si has 2 Si at 2.41 Å (97° apart) and 7 Sc (5 at 2.72 and 2 at 2.90 Å).", "Formation energy: −0.927 eV per atom, from hcp Sc (space group P6_3/mmc) and Si (space group Fd-3m).", "Magnetism: no moments. No lower state came from starting with parallel spins.", "Band gap (LDA): none, so it is a metal. The density of states at the Fermi level, averaged over about 0.1 eV, is 0.52 per eV per atom."]}, "run_times": {"this_calculation": ["LDA single point, 4 runs (4 atoms): from 4 s (144 k-points, spin-polarised) to 5 s (480 k-points, spin-polarised, light settings) on 4 vCPUs, summing to 17 s.", "LDA relaxation (4 atoms, 576 k-points, 5 steps): 8 s on 4 vCPUs (Intel Xeon).", "LDA relaxation (4 atoms, 3,234 k-points, 5 steps): 12 s on 16 vCPUs (Intel Xeon).", "LDA single point with band energies (4 atoms, 640 k-points, bands at 491 k-points): 8 s on 4 vCPUs (Intel Xeon).", "Together these used 5.4 vCPU-minutes."]}}